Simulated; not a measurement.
{"series": "Molecular crystals with Sb bonded to C, Sb, and no metal", "what_changes": "the molecule", "about": "These values are gathered from the members' own records, and the series may have further members that aren't given here. A pair of members is compared in the methods that have both. The methods disagree on it if two put it in opposite orders, each by more than any stated margin, and it's otherwise too close to tell if one is within that margin. Signs are counted likewise. A percentage is null where the mean size is within the margin. Agreement between methods doesn't show that they're right.", "quantities": [{"quantity": "the static energy of sublimation, in kJ/mol", "methods_and_checks": ["Plane-wave PAW DFT in VASP 6.6.1, at 520 eV, without spin–orbit coupling. rev-vdW-DF2 relaxed the crystal, with its cell and in its starting symmetry unless a mode at Γ proved clearly unstable, and the free molecule. r²SCAN-D4, r²SCAN+rVV10 and, in all but the dearest crystals, PBE0-D4 are single points on those structures. The compound is taken to stay this crystal and to evaporate whole: melting, other crystal forms, the loss of a ligand and decomposition weren't calculated, so a value doesn't show that it can be sublimed. In a check against measurements, rev-vdW-DF2 met our marks for enthalpies and temperatures, but missed our mark for changes between like compounds. They're mostly halides, carbonyls, cyclopentadienyls and β-diketonates, with no amide or alkoxide. Some vibrations, single points and gases' shapes were redone after its first scores. On 69 measured crystals the enthalpy's mean error was 13% in rev-vdW-DF2, 13% in r²SCAN-D4, 19% in r²SCAN+rVV10 and 11% in PBE0-D4, with biases of +8%, +3%, +17% and +3%. Part of that is the measurements', as two of one compound differ by 13% on average, in the 39 that have several. In rev-vdW-DF2 the change between 92 like pairs was off by 14 kJ/mol (81% of its mean size), with the right sign in 40 of the 53 changes of 10 kJ/mol or more. On 29, the kelvins at which a measured pressure is reached were off by 8%, 12%, 8% and 12%, in that order of methods, and the pressures by a mean 1.0, 1.6, 1.0 and 1.7 powers of ten. For the 16 metal-organics, hypothetical packings included, log10 of the calculated pressure over the measured one averaged +1.2, +1.9, +0.1 and +2.4, and 9 M(acac)3's entropies of sublimation were 12 to 20% too high, which r²SCAN+rVV10's high enthalpies offset. Hypothetical packings were off by 24% in 25 enthalpies and 15% in 6 temperatures, in rev-vdW-DF2. The worst temperature, ZrBr4's, was off by -44%."], "members": [{"member": "C8H20Sb2 (C[CH2][Sb]([CH2]C)[Sb]([CH2]C)[CH2]C) in P-1, COD 4065116", "note": "One k-point may be too few for the crystal's vibrations (its gap is 1.6 eV, and their cell has forces of up to 0.06 eV/Å), so the entropy and its lowest modes are less sure.", "rev-vdW-DF2": 102.9, "r²SCAN-D4": 91.0, "r²SCAN+rVV10": 101.5, "PBE0-D4": 94.0}, {"member": "C8H20Sb2 (C[CH2][Sb]([CH2]C)[Sb]([CH2]C)[CH2]C) in P2_1/c, COD 4089520", "note": "One k-point may be too few for the crystal's vibrations (its gap is 1.6 eV, and their cell has forces of up to 0.25 eV/Å), so the entropy and its lowest modes are less sure.", "rev-vdW-DF2": 102.9, "r²SCAN-D4": 90.9, "r²SCAN+rVV10": 101.4, "PBE0-D4": 94.1}], "agreement": {"margin": 2.0, "all methods": {"on_each_member's_sign": {"agree": 2, "disagree": 0}, "on_each_pair's_order": {"agree": 0, "disagree": 0, "too_close_to_tell": 1}}, "r²SCAN-D4 against rev-vdW-DF2": {"on_each_member's_sign": {"agree": 2, "disagree": 0}, "on_each_pair's_order": {"agree": 0, "disagree": 0, "too_close_to_tell": 1}, "mean_difference": -12.0, "mean_absolute_difference_as_percent_of_the_mean_size": 11.6, "mean_absolute_difference_in_changes_between_members_as_percent_of_their_mean_size": null}, "r²SCAN+rVV10 against rev-vdW-DF2": {"on_each_member's_sign": {"agree": 2, "disagree": 0}, "on_each_pair's_order": {"agree": 0, "disagree": 0, "too_close_to_tell": 1}, "mean_difference": -1.45, "mean_absolute_difference_as_percent_of_the_mean_size": 1.4, "mean_absolute_difference_in_changes_between_members_as_percent_of_their_mean_size": null}, "PBE0-D4 against rev-vdW-DF2": {"on_each_member's_sign": {"agree": 2, "disagree": 0}, "on_each_pair's_order": {"agree": 0, "disagree": 0, "too_close_to_tell": 1}, "mean_difference": -8.85, "mean_absolute_difference_as_percent_of_the_mean_size": 8.6, "mean_absolute_difference_in_changes_between_members_as_percent_of_their_mean_size": null}}}, {"quantity": "the temperature at which the crystal's vapour pressure is 133 Pa, in K", "methods_and_checks": ["Plane-wave PAW DFT in VASP 6.6.1, at 520 eV, without spin–orbit coupling. rev-vdW-DF2 relaxed the crystal, with its cell and in its starting symmetry unless a mode at Γ proved clearly unstable, and the free molecule. r²SCAN-D4, r²SCAN+rVV10 and, in all but the dearest crystals, PBE0-D4 are single points on those structures. The compound is taken to stay this crystal and to evaporate whole: melting, other crystal forms, the loss of a ligand and decomposition weren't calculated, so a value doesn't show that it can be sublimed. Every method shares rev-vdW-DF2's harmonic vibrations. The crystal has no thermal expansion or disorder, which overstates the entropy of sublimation and the pressure. The gas is ideal, with one conformer and any mirror image. Above its melting point the real pressure is the liquid's, which is lower. In a check against measurements, rev-vdW-DF2 met our marks for enthalpies and temperatures, but missed our mark for changes between like compounds. They're mostly halides, carbonyls, cyclopentadienyls and β-diketonates, with no amide or alkoxide. Some vibrations, single points and gases' shapes were redone after its first scores. On 69 measured crystals the enthalpy's mean error was 13% in rev-vdW-DF2, 13% in r²SCAN-D4, 19% in r²SCAN+rVV10 and 11% in PBE0-D4, with biases of +8%, +3%, +17% and +3%. Part of that is the measurements', as two of one compound differ by 13% on average, in the 39 that have several. In rev-vdW-DF2 the change between 92 like pairs was off by 14 kJ/mol (81% of its mean size), with the right sign in 40 of the 53 changes of 10 kJ/mol or more. On 29, the kelvins at which a measured pressure is reached were off by 8%, 12%, 8% and 12%, in that order of methods, and the pressures by a mean 1.0, 1.6, 1.0 and 1.7 powers of ten. For the 16 metal-organics, hypothetical packings included, log10 of the calculated pressure over the measured one averaged +1.2, +1.9, +0.1 and +2.4, and 9 M(acac)3's entropies of sublimation were 12 to 20% too high, which r²SCAN+rVV10's high enthalpies offset. Hypothetical packings were off by 24% in 25 enthalpies and 15% in 6 temperatures, in rev-vdW-DF2. The worst temperature, ZrBr4's, was off by -44%."], "members": [{"member": "C8H20Sb2 (C[CH2][Sb]([CH2]C)[Sb]([CH2]C)[CH2]C) in P-1, COD 4065116", "note": "One k-point may be too few for the crystal's vibrations (its gap is 1.6 eV, and their cell has forces of up to 0.06 eV/Å), so the entropy and its lowest modes are less sure.", "rev-vdW-DF2": 352.0, "r²SCAN-D4": 310.0, "r²SCAN+rVV10": 347.0, "PBE0-D4": 320.0}, {"member": "C8H20Sb2 (C[CH2][Sb]([CH2]C)[Sb]([CH2]C)[CH2]C) in P2_1/c, COD 4089520", "note": "One k-point may be too few for the crystal's vibrations (its gap is 1.6 eV, and their cell has forces of up to 0.25 eV/Å), so the entropy and its lowest modes are less sure.", "rev-vdW-DF2": 350.0, "r²SCAN-D4": 308.0, "r²SCAN+rVV10": 345.0, "PBE0-D4": 319.0}], "agreement": {"margin": 5.0, "all methods": {"on_each_member's_sign": {"agree": 2, "disagree": 0}, "on_each_pair's_order": {"agree": 0, "disagree": 0, "too_close_to_tell": 1}}, "r²SCAN-D4 against rev-vdW-DF2": {"on_each_member's_sign": {"agree": 2, "disagree": 0}, "on_each_pair's_order": {"agree": 0, "disagree": 0, "too_close_to_tell": 1}, "mean_difference": -42.0, "mean_absolute_difference_as_percent_of_the_mean_size": 12.0, "mean_absolute_difference_in_changes_between_members_as_percent_of_their_mean_size": null}, "r²SCAN+rVV10 against rev-vdW-DF2": {"on_each_member's_sign": {"agree": 2, "disagree": 0}, "on_each_pair's_order": {"agree": 0, "disagree": 0, "too_close_to_tell": 1}, "mean_difference": -5.0, "mean_absolute_difference_as_percent_of_the_mean_size": 1.4, "mean_absolute_difference_in_changes_between_members_as_percent_of_their_mean_size": null}, "PBE0-D4 against rev-vdW-DF2": {"on_each_member's_sign": {"agree": 2, "disagree": 0}, "on_each_pair's_order": {"agree": 0, "disagree": 0, "too_close_to_tell": 1}, "mean_difference": -31.5, "mean_absolute_difference_as_percent_of_the_mean_size": 9.0, "mean_absolute_difference_in_changes_between_members_as_percent_of_their_mean_size": null}}}]}